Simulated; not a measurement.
{"formula": "In5Sn4Bi2", "space_group": "C2/m", "property": "relaxed structure and formation energy", "method": {"name": "r²SCAN", "program": "dft", "known_error": "On alloys and other crystals with few anions or none in our tests, it missed measured formation enthalpies by 0.05 eV per atom and volumes by 1.5% on average. Its competing phases and elements may have used any of our builds. Put on one zero, their energies agreed within 0.13 meV per atom in nine of ten, but about one magnetic run in fifty ended in another state."}, "notes": ["The hull is built from a list of measured and predicted phases of these elements, in the same method. Most of those were relaxed by a learned potential and then loosely by DFT, which in a few left the potential's cell as it was.", "Without spin–orbit coupling, which lowers free atoms of Tl, Pb, Bi and Po, the cohesive energy is too high.", "The states at the Fermi level are averaged over about 0.1 eV.", "A label such as In1 counts that element's sites, in the structure's order.", "The formation energy is relative to tetragonal In, grey Sn and rhombohedral Bi.", "Our list of phases has no other structure of this formula, so none was compared.", "r²SCAN puts grey tin, the reference for Sn, about 0.1 eV per atom too far below white tin, the metal (against the real difference in Mehl et al., arXiv:2010.07168). So a metal's formation energy can be about 0.1 eV too high for each Sn atom, as our fit to measured intermetallics also finds, with a wide scatter. That changes its energy above the hull only where elemental Sn is a competing phase."], "values": {"formation_energy_eV_per_atom": 0.091, "energy_above_hull_meV_per_atom": 128, "cohesive_energy_eV_per_atom": 2.6, "band_gap_eV": 0.0, "states_at_fermi_level_per_eV_per_atom": 0.45, "unenhanced_sommerfeld_coefficient_mJ_per_K2_per_mol_of_atoms": 1.07, "density_g_per_cm3": 7.8, "volume_Å3_per_atom": 28.38, "magnetic_order": "none", "formation_energy_with_spin_orbit_eV_per_atom": 0.091, "band_gap_with_spin_orbit_eV": 0.0, "states_at_fermi_level_with_spin_orbit_per_eV_per_atom": 0.45, "dimensions_of_bonding": 3, "is_polar": false, "nearest_neighbours_Å": {"Sn–Bi": 3.12, "In–Bi": 3.16, "Sn–Sn": 3.21, "In–In": 3.25}, "neighbours": {"In1": "6 In (2 at 3.25 and 4 at 3.28 Å) and 4 Sn at 3.28 Å", "In2": "1 Bi at 3.16 Å, 6 In (2 at 3.25, 2 at 3.26 and 2 at 3.31 Å) and 2 Sn at 3.27 Å", "In3": "1 Bi at 3.18 Å, 6 In (2 at 3.25, 2 at 3.28 and 2 at 3.31 Å) and 3 Sn (2 at 3.31 and 1 at 3.67 Å)", "Sn1": "6 Sn (2 at 3.21, 2 at 3.25 and 2 at 3.36 Å) and 4 In (2 at 3.27 and 2 at 3.31 Å)", "Sn2": "2 Bi at 3.12 Å, 4 Sn (2 at 3.25 and 2 at 3.36 Å) and 3 In (2 at 3.28 and 1 at 3.67 Å)", "Bi": "2 Sn at 3.12 Å, 2 In at 3.16 and 3.18 Å and 2 Bi at 3.25 Å"}, "lowest_mixture_of_other_formulas": [{"formula": "InBi", "space_group": "F-43m", "share_of_atoms": 0.364, "formation_energy_eV_per_atom": -0.087, "structure_is_from": "the Materials Project"}, {"formula": "Sn", "share_of_atoms": 0.364}, {"formula": "In", "space_group": "Cmce", "share_of_atoms": 0.273, "formation_energy_eV_per_atom": -0.019, "lies_below_the_elements_reference": true, "structure_is_by_analogy": true}], "energy_above_that_mixture_meV_per_atom": 128}, "structure": {"cell": {"a": 24.264, "b": 3.247, "c": 9.279, "beta": 121.33}, "sites": [["In", "2a", 0, 0, 0], ["In", "4i", 0.2616, 0, 0.1658], ["In", "4i", 0.3651, 0, 0.8787], ["Sn", "4i", 0.1896, 0, 0.4821], ["Sn", "4i", 0.4497, 0, 0.6458], ["Bi", "4i", 0.4077, 0, 0.2662]], "relaxed_in": "r²SCAN", "before_relaxation": {"source": "a calculated one from the Alexandria database", "space_group": "C2/m", "cell": {"a": 23.09, "b": 3.333, "c": 8.811, "beta": 109.31}, "sites": [["In", "2a", 0, 0, 0], ["In", "4i", 0.262, 0, 0.1653], ["In", "4i", 0.363, 0, 0.861], ["Sn", "4i", 0.1898, 0, 0.5036], ["Sn", "4i", 0.4436, 0, 0.6295], ["Bi", "4i", 0.41, 0, 0.251]]}}, "notes_on_the_results": {"notes": ["DFT reaches this structure both by itself and after a learned potential has taken the relaxation's first steps. No distortion of lower symmetry was looked for, except any that an order of spins or orbitals brings, so the crystal may be unstable against one.", "The values with spin–orbit coupling rest on a further run, with no atom moved. All the others leave it out. The coupling's change in the states at the Fermi level is only rough, above all near a band's edge, since its tetrahedra aren't corrected for the bands' curvature.", "The InBi in the mixture lies 63 meV per atom below a measured form, which is in space group P4/nmm (COD 9008957).", "No moments survive from a start with parallel spins."]}, "run_times": {"relaxation_and_ground_state": ["The learned potential PET-MAD, first guess at the structure, which DFT may not use (11 atoms): 9 s on 4 vCPUs (AMD EPYC).", "r²SCAN single point, 4 runs (11 atoms): from 17 s (96 k-points, light settings) to 23 s (40 k-points, spin-polarised) on 4 vCPUs (Intel Xeon), summing to 81 s.", "r²SCAN single point, 3 runs (11 atoms): from 8 s (144 k-points, spin-polarised, light settings) to 10 s (320 k-points) on 16 vCPUs (Intel Xeon), summing to 27 s.", "r²SCAN relaxation, 6 runs (11 atoms): from 8 s (48 k-points, 5 steps) to 46 s (320 k-points, 9 steps) on 16 vCPUs (Intel Xeon), summing to 2.2 min.", "r²SCAN single point with band energies (11 atoms, 160 k-points, bands at 231 k-points): 35 s on 16 vCPUs (Intel Xeon).", "r²SCAN single point with density of states (11 atoms, 80 k-points, 640-point k-mesh for the density of states): 20 s on 16 vCPUs (Intel Xeon).", "r²SCAN+SOC single point with density of states (11 atoms, 80 k-points, 640-point k-mesh for the density of states): 40 s on 16 vCPUs (Intel Xeon).", "Together these used 74 vCPU-minutes."]}}